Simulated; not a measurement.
{"series": "added I, on bare Ir(111)", "what_changes": "the coverage", "about": "These values are gathered from the members' own records, and the series may have further members that aren't given here. A pair of members is compared in the methods that have both. The methods disagree on it if two put it in opposite orders, each by more than any stated margin, and it's otherwise too close to tell if one is within that margin. Signs are counted likewise. A percentage is null where the mean size is within the margin. Agreement between methods doesn't show that they're right.", "quantities": [{"quantity": "the mean energy of 1/2 I₂(g) → I(surface), in eV", "methods_and_checks": ["r²SCAN+rVV10, on the lowest structures that a search on learned potentials and DFT's relaxations found. A mean or a change counts from the starting surface. RPBE and rev-vdW-DF2 are single points on the r²SCAN+rVV10 structures and lattice, and of those only rev-vdW-DF2 has dispersion. The cell keeps the untreated lattice, so a modified layer can be strained. Energies have no zero-point, thermal or spin–orbit terms, and none is a barrier. Against measurements, r²SCAN+rVV10 overbound atoms on metals by a mean 12% of their bonds (28% for halogens), where RPBE erred by 5%, and its shifts of levels were off by 38%. Both missed our marks."], "members": [{"member": "1.3 per nm², or 1/12 for each (1×1) cell of the unreconstructed face", "note": "The added atoms lie on the surface, and break none of its back bonds.", "r²SCAN+rVV10": -2.29, "RPBE": -1.34, "rev-vdW-DF2": -1.98}, {"member": "3.9 per nm², or 1/4 for each (1×1) cell of the unreconstructed face", "note": "The added atoms lie on the surface, and break none of its back bonds.", "r²SCAN+rVV10": -2.17, "RPBE": -1.2, "rev-vdW-DF2": -1.87}, {"member": "5.2 per nm², or 1/3 for each (1×1) cell of the unreconstructed face", "note": "The added atoms lie on the surface, and break none of its back bonds.", "r²SCAN+rVV10": -2.13, "RPBE": -1.15, "rev-vdW-DF2": -1.84}, {"member": "7.9 per nm², or 1/2 for each (1×1) cell of the unreconstructed face", "note": "The added atoms lie on the surface, and break none of its back bonds. Of the added I, 3 pairs lie only 3.16 to 3.30 Å apart, against 2.67 in I₂(g). That is beyond our limit for a bond, and they may be partly bonded or only crowded.", "r²SCAN+rVV10": -1.5, "RPBE": -0.58, "rev-vdW-DF2": -1.29}, {"member": "11.8 per nm², or 3/4 for each (1×1) cell of the unreconstructed face", "note": "Back bonds broken in the cell: 9. Added atoms that lie beneath a neighbour: 3. Atoms other than H, N, O, S and halogens that lie over 1.2 Å from the starting places that they best match: 1 Ir (up to 5.3 Å; 1 lifted by over 1.5 Å, and at most 4.0). Of the added I, two lie only 3.24 Å apart, against 2.67 in I₂(g). That is beyond our limit for a bond, and they may be partly bonded or only crowded.", "r²SCAN+rVV10": -1.08, "RPBE": -0.34, "rev-vdW-DF2": -0.92}], "agreement": {"margin": 0.03, "all methods": {"on_each_member's_sign": {"agree": 5, "disagree": 0}, "on_each_pair's_order": {"agree": 9, "disagree": 0, "too_close_to_tell": 1}}, "RPBE against r²SCAN+rVV10": {"on_each_member's_sign": {"agree": 5, "disagree": 0}, "on_each_pair's_order": {"agree": 10, "disagree": 0}, "mean_difference": 0.912, "mean_absolute_difference_as_percent_of_the_mean_size": 49.7, "mean_absolute_difference_in_changes_between_members_as_percent_of_their_mean_size": 17.2}, "rev-vdW-DF2 against r²SCAN+rVV10": {"on_each_member's_sign": {"agree": 5, "disagree": 0}, "on_each_pair's_order": {"agree": 9, "disagree": 0, "too_close_to_tell": 1}, "mean_difference": 0.254, "mean_absolute_difference_as_percent_of_the_mean_size": 13.8, "mean_absolute_difference_in_changes_between_members_as_percent_of_their_mean_size": 12.6}}}, {"quantity": "the change of the work function, in eV", "methods_and_checks": [{"for": ["1.3 per nm², or 1/12 for each (1×1) cell of the unreconstructed face", "3.9 per nm², or 1/4 for each (1×1) cell of the unreconstructed face", "5.2 per nm², or 1/3 for each (1×1) cell of the unreconstructed face", "7.9 per nm², or 1/2 for each (1×1) cell of the unreconstructed face"], "about": "r²SCAN+rVV10, on the lowest structures that a search on learned potentials and DFT's relaxations found. A mean or a change counts from the starting surface. RPBE and rev-vdW-DF2 are single points on the r²SCAN+rVV10 structures and lattice, and of those only rev-vdW-DF2 has dispersion. The cell keeps the untreated lattice, so a modified layer can be strained. Energies have no zero-point, thermal or spin–orbit terms, and none is a barrier. Against measurements, r²SCAN+rVV10 overbound atoms on metals by a mean 12% of their bonds (28% for halogens), where RPBE erred by 5%, and its shifts of levels were off by 38%. Both missed our marks."}, {"for": ["11.8 per nm², or 3/4 for each (1×1) cell of the unreconstructed face"], "about": "r²SCAN+rVV10, on the lowest structures that a search on learned potentials and DFT's relaxations found. A mean or a change counts from the starting surface. RPBE and rev-vdW-DF2 are single points on the r²SCAN+rVV10 structures and lattice, and of those only rev-vdW-DF2 has dispersion. The cell keeps the untreated lattice, so a modified layer can be strained. Energies have no zero-point, thermal or spin–orbit terms, and none is a barrier. Against measurements, r²SCAN+rVV10 overbound atoms on metals by a mean 12% of their bonds (28% for halogens), where RPBE erred by 5%, and its shifts of levels were off by 38%. Both missed our marks. A rebuilt layer's shift of levels depends on the structure that its search ended in, which all the methods share. In 76 such layers a second search moved it by a mean 22% (0.24 eV) in r²SCAN+rVV10, and by up to 2 eV, with a change of sign. It moved 78 plain overlayers' shifts by a mean 4%, and seven of those by 0.05 to 0.5 eV."}], "members": [{"member": "1.3 per nm², or 1/12 for each (1×1) cell of the unreconstructed face", "r²SCAN+rVV10": -0.74, "RPBE": -0.72, "rev-vdW-DF2": -0.77}, {"member": "3.9 per nm², or 1/4 for each (1×1) cell of the unreconstructed face", "r²SCAN+rVV10": -1.46, "RPBE": -1.4, "rev-vdW-DF2": -1.5}, {"member": "5.2 per nm², or 1/3 for each (1×1) cell of the unreconstructed face", "r²SCAN+rVV10": -1.61, "RPBE": -1.55, "rev-vdW-DF2": -1.65}, {"member": "7.9 per nm², or 1/2 for each (1×1) cell of the unreconstructed face", "r²SCAN+rVV10": -1.08, "RPBE": -1.09, "rev-vdW-DF2": -1.2}, {"member": "11.8 per nm², or 3/4 for each (1×1) cell of the unreconstructed face", "r²SCAN+rVV10": 0.68, "RPBE": 0.61, "rev-vdW-DF2": 0.41}], "agreement": {"margin": 0.03, "all methods": {"on_each_member's_sign": {"agree": 5, "disagree": 0}, "on_each_pair's_order": {"agree": 10, "disagree": 0}}, "RPBE against r²SCAN+rVV10": {"on_each_member's_sign": {"agree": 5, "disagree": 0}, "on_each_pair's_order": {"agree": 10, "disagree": 0}, "mean_difference": 0.012, "mean_absolute_difference_as_percent_of_the_mean_size": 3.9, "mean_absolute_difference_in_changes_between_members_as_percent_of_their_mean_size": 6.2}, "rev-vdW-DF2 against r²SCAN+rVV10": {"on_each_member's_sign": {"agree": 5, "disagree": 0}, "on_each_pair's_order": {"agree": 10, "disagree": 0}, "mean_difference": -0.1, "mean_absolute_difference_as_percent_of_the_mean_size": 9.0, "mean_absolute_difference_in_changes_between_members_as_percent_of_their_mean_size": 10.6}}}, {"quantity": "the energy to take off Ir(g), in eV", "methods_and_checks": ["r²SCAN+rVV10. Each value is one local removal from the lowest structure that a search found, with ligands from within 5 Å. What stays behind was only relaxed, so a value is an upper bound, and can jump by several eV between members with the atom that was within reach and how well its hole heals. All the methods share those structures, so their agreement doesn't make such a jump a trend in etching. None has been checked against a measurement. RPBE and rev-vdW-DF2 are single points on the r²SCAN+rVV10 structures and lattice, and of those only rev-vdW-DF2 has dispersion. The cell keeps the untreated lattice, so a modified layer can be strained. Energies have no zero-point, thermal or spin–orbit terms, and none is a barrier."], "members": [{"member": "1.3 per nm², or 1/12 for each (1×1) cell of the unreconstructed face", "note": "Bonds cut: 9 Ir–Ir and 1 Ir–I.", "r²SCAN+rVV10": 9.13, "RPBE": 7.73, "rev-vdW-DF2": 9.1}, {"member": "3.9 per nm², or 1/4 for each (1×1) cell of the unreconstructed face", "note": "Bonds cut: 9 Ir–Ir and 1 Ir–I.", "r²SCAN+rVV10": 8.7, "RPBE": 7.29, "rev-vdW-DF2": 8.7}, {"member": "5.2 per nm², or 1/3 for each (1×1) cell of the unreconstructed face", "note": "Bonds cut: 9 Ir–Ir and 1 Ir–I.", "r²SCAN+rVV10": 8.55, "RPBE": 7.09, "rev-vdW-DF2": 8.54}], "agreement": {"margin": 0.03, "all methods": {"on_each_member's_sign": {"agree": 3, "disagree": 0}, "on_each_pair's_order": {"agree": 3, "disagree": 0}}, "RPBE against r²SCAN+rVV10": {"on_each_member's_sign": {"agree": 3, "disagree": 0}, "on_each_pair's_order": {"agree": 3, "disagree": 0}, "mean_difference": -1.42, "mean_absolute_difference_as_percent_of_the_mean_size": 16.2, "mean_absolute_difference_in_changes_between_members_as_percent_of_their_mean_size": 10.3}, "rev-vdW-DF2 against r²SCAN+rVV10": {"on_each_member's_sign": {"agree": 3, "disagree": 0}, "on_each_pair's_order": {"agree": 3, "disagree": 0}, "mean_difference": -0.0133, "mean_absolute_difference_as_percent_of_the_mean_size": 0.2, "mean_absolute_difference_in_changes_between_members_as_percent_of_their_mean_size": 5.2}}}, {"quantity": "the energy to take off IrI₃(g), in eV", "methods_and_checks": ["r²SCAN+rVV10. Each value is one local removal from the lowest structure that a search found, with ligands from within 5 Å. What stays behind was only relaxed, so a value is an upper bound, and can jump by several eV between members with the atom that was within reach and how well its hole heals. All the methods share those structures, so their agreement doesn't make such a jump a trend in etching. None has been checked against a measurement. RPBE and rev-vdW-DF2 are single points on the r²SCAN+rVV10 structures and lattice, and of those only rev-vdW-DF2 has dispersion. The cell keeps the untreated lattice, so a modified layer can be strained. Energies have no zero-point, thermal or spin–orbit terms, and none is a barrier."], "members": [{"member": "3.9 per nm², or 1/4 for each (1×1) cell of the unreconstructed face", "note": "Bonds cut: 9 Ir–Ir and 9 Ir–I. It had none of its 3 ligands, and took 3 from other atoms.", "r²SCAN+rVV10": 10.17, "RPBE": 6.55, "rev-vdW-DF2": 9.23}, {"member": "5.2 per nm², or 1/3 for each (1×1) cell of the unreconstructed face", "note": "Bonds cut: 9 Ir–Ir and 8 Ir–I. It had 1 of its 3 ligands, and took 2 from other atoms. With the rest in its lowest known form it would be 9.64 eV in r²SCAN+rVV10.", "r²SCAN+rVV10": 9.85, "RPBE": 6.12, "rev-vdW-DF2": 8.9}, {"member": "7.9 per nm², or 1/2 for each (1×1) cell of the unreconstructed face", "note": "Bonds cut: 9 Ir–Ir and 4 Ir–I. It had 1 of its 3 ligands, and took 2 from other atoms. With the rest in its lowest known form it would be 5.44 eV in r²SCAN+rVV10.", "r²SCAN+rVV10": 5.74, "RPBE": 2.27, "rev-vdW-DF2": 5.34}, {"member": "11.8 per nm², or 3/4 for each (1×1) cell of the unreconstructed face", "note": "Bonds cut: 3 Ir–I. It had 3 of its 3 ligands already.", "r²SCAN+rVV10": 3.24, "RPBE": 1.49, "rev-vdW-DF2": 3.07}], "agreement": {"margin": 0.03, "all methods": {"on_each_member's_sign": {"agree": 4, "disagree": 0}, "on_each_pair's_order": {"agree": 6, "disagree": 0}}, "RPBE against r²SCAN+rVV10": {"on_each_member's_sign": {"agree": 4, "disagree": 0}, "on_each_pair's_order": {"agree": 6, "disagree": 0}, "mean_difference": -3.14, "mean_absolute_difference_as_percent_of_the_mean_size": 43.3, "mean_absolute_difference_in_changes_between_members_as_percent_of_their_mean_size": 24.5}, "rev-vdW-DF2 against r²SCAN+rVV10": {"on_each_member's_sign": {"agree": 4, "disagree": 0}, "on_each_pair's_order": {"agree": 6, "disagree": 0}, "mean_difference": -0.615, "mean_absolute_difference_as_percent_of_the_mean_size": 8.5, "mean_absolute_difference_in_changes_between_members_as_percent_of_their_mean_size": 11.6}}}]}